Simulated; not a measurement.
{"formula": "YOF", "space_group": "R-3m", "property": "a dopant's or impurity's charge states, levels and formation energy", "of": {"defect": "Er on Y's site"}, "series": ["Guests on Y's site in YOF (R-3m)", "Er on Y's site in different crystals"], "results": {"r²SCAN": {"method": {"name": "r²SCAN supercell at one k-point, searched from several starting structures in PBEsol, corrected for its size, and set against HSE06's band edges, with the energies of the states that are stable or nearly so from a larger supercell of 132 atoms, with the 4f electrons of Er held in the core, as many as Er³⁺ has", "program": "VASP 6.6.1 for the supercells and the alignment of the band edges, and our DFT code for the host's permittivities, gap in HSE06 and competing phases, with our own scripts for the search, the relaxations and the size correction", "known_error": "As it's run here, against 16 measured levels of s and p elements on a site (12 in Si or Ge), this method was 0.09 eV off on average, or 7% of the gap (34% at worst), where guessing mid-gap is 31% off. That passed our mark. It gave no value for 2 more. The tests of the method as it's run here weren't blind: the calculation, and our rules for which values count, were refined after results on those cases had been seen, though nothing was fitted to them. Any level at which the 4f shell of Er gains or loses an electron is missing, and so is any charge that needs one. Formation energies were checked only for 8 interstitial 3d metals in Si, and were 0.43 eV (16%) from measured ones on average, and mostly too low.", "formation_energies": "They are VASP's, all raised by 0.28 eV, which is our DFT code's difference from it on single points at a charge of 0, each with its own elements. That is because VASP's PAW files here are lighter."}, "values": {"host_band_gap_in_HSE06_eV": 6.64, "stable_charges": [0, -1, -2], "further_charges_may_be_stable": true, "transition_levels": [{"charges": "0/-1", "above_valence_band_eV": 6.26, "below_conduction_band_eV": 0.38}, {"charges": "-1/-2", "above_valence_band_eV": 6.35, "below_conduction_band_eV": 0.29}], "formation_energy_with_fermi_level_at_valence_band_top_eV": {"0": 0.01, "-1": 6.26, "-2": 12.61}, "formation_energy_with_fermi_level_in_mid_gap_eV": 0.01, "growth_for_these_energies": {"favours_the_defect": "most", "chemical_potentials_from_elements_at_0_K_eV": {"Er": -8.12, "Y": -8.27}, "in_equilibrium_with": ["solid ErOF from the Materials Project"]}, "unpaired_electrons_outside_4f_shells": {"0": 0, "-1": 1, "-2": 0}}, "bader_charges": {"method": "Bader's partition of r²SCAN's density in our DFT code, on VASP's structures and spins, in units of e. They are usually much smaller than formal charges.", "doubt": "For this defect, or for many in silicon, our DFT code warned of the partition, or left some electrons in basins without a nucleus. So all these charges may be far off.", "by_the_cell's_charge": {"+2": {"guest": 2.28, "atom_that_it_replaces": 2.29, "nearest_neighbours": [{"element": "O", "count": 3, "mean_charge": -1.43, "in_the_perfect_crystal": -1.44}, {"element": "F", "count": 4, "mean_charge": -0.84, "in_the_perfect_crystal": -0.85}]}, "0": {"guest": 2.26, "atom_that_it_replaces": 2.29, "nearest_neighbours": [{"element": "O", "count": 4, "mean_charge": -1.43, "in_the_perfect_crystal": -1.44}, {"element": "F", "count": 4, "mean_charge": -0.85, "in_the_perfect_crystal": -0.85}]}, "−1": {"guest": 2.21, "atom_that_it_replaces": 2.29, "nearest_neighbours": [{"element": "O", "count": 4, "mean_charge": -1.45, "in_the_perfect_crystal": -1.44}, {"element": "F", "count": 4, "mean_charge": -0.85, "in_the_perfect_crystal": -0.85}]}, "−2": {"guest": 2.13, "atom_that_it_replaces": 2.29, "nearest_neighbours": [{"element": "O", "count": 4, "mean_charge": -1.45, "in_the_perfect_crystal": -1.44}, {"element": "F", "count": 4, "mean_charge": -0.85, "in_the_perfect_crystal": -0.85}]}}}, "second_code": {"method": "Our DFT code repeated the stable states in r²SCAN as single points on VASP's structures and spins, with its own PAW files and its own energies of the elements. It then searched each for a lower electronic state, with the spin free and the atoms held. The structures, the band edges, any change in a larger supercell and any hydrogen-like estimate are taken from the first calculation, so those aren't checked. For a localised carrier only the closed shell at its structure was repeated, since its energy is taken from that.", "levels_above_valence_band": {"(0/−1)": {"VASP_eV": 6.26, "dft_eV": 6.24, "difference_as_percent_of_the_gap": -0.3}, "(−1/−2)": {"VASP_eV": 6.35, "dft_eV": 6.31, "difference_as_percent_of_the_gap": -0.6}}, "formation_energy_from_the_elements_in_mid_gap": {"VASP_eV": -0.13, "dft_eV": 0.15, "difference_as_percent": 214.4}, "search_by_charge": {"+2": "It found no state more than 0.05 eV lower.", "0": "It found no state more than 0.05 eV lower.", "−1": "It found no state more than 0.05 eV lower.", "−2": "It found no state more than 0.05 eV lower."}}, "g0w0": {"method": "Our DFT code ran G₀W₀ from r²SCAN, without spin–orbit coupling, on the host's own cell, with a k-mesh of 8×8×4, and on the defect's closed shells, with the supercell's 66 sites and one k-point. A closed shell's quasiparticle gives the level with the atoms held, and our own code corrects that for the cell's size, taking its charge as a point. VASP's energy of the relaxation that follows is added where an electron leaves, and subtracted where one arrives. A level that takes several electrons at once is the mean of its steps. These levels weren't converged in the cell's size or checked against measurements, and a d or f level can depend strongly on the functional from which G₀W₀ starts.", "host's_gap_eV": 7.62, "levels": {"(−1/−2)": {"r²SCAN's_level_as_percent_of_HSE06's_gap": 96, "G₀W₀'s_level_above_its_valence_band_eV": 7.0, "as_percent_of_its_gap": 92, "steps": [{"from_charge": -2, "to_charge": -1, "G₀W₀'s_level_with_the_atoms_held_eV": 6.02, "r²SCAN's_relaxation_energy_eV": 0.92, "change_in_a_larger_supercell_eV": 0.06}]}}}}, "HSE06": {"method": {"name": "HSE06 supercell at one k-point, with the atoms relaxed from where r²SCAN left them after a search in PBEsol, and corrected for its size, with r²SCAN's changes of energy in a larger supercell of 132 atoms, with the 4f electrons of Er held in the core, as many as Er³⁺ has", "program": "Our DFT code, after the semilocal runs in VASP 6.6.1, with our own scripts for the search, the relaxations and the size correction", "known_error": "As it's run here, against 18 measured levels of s and p elements on a site (13 in Si or Ge), this method was 0.08 eV off on average, or 9% of the gap (36% at worst), and mostly too high, where guessing mid-gap is 32% off. That passed our mark. The tests of the method as it's run here weren't blind: the calculation, and our rules for which values count, were refined after results on those cases had been seen, though nothing was fitted to them. Any level at which the 4f shell of Er gains or loses an electron is missing, and so is any charge that needs one."}, "values": {"host_band_gap_eV": 6.64, "stable_charges": [0, -1, -2], "further_charges_may_be_stable": true, "transition_levels": [{"charges": "0/-1", "above_valence_band_eV": 6.32, "below_conduction_band_eV": 0.32}, {"charges": "-1/-2", "above_valence_band_eV": 6.34, "below_conduction_band_eV": 0.3}]}}, "DD-RSH-CAM": {"method": {"name": "DD-RSH-CAM supercell at one k-point, with the atoms relaxed from where r²SCAN left them after a search in PBEsol, and corrected for its size, with r²SCAN's changes of energy in a larger supercell of 132 atoms, with the 4f electrons of Er held in the core, as many as Er³⁺ has", "program": "Our DFT code, after the semilocal runs in VASP 6.6.1, with our own scripts for the search, the relaxations and the size correction", "known_error": "As it's run here, against 16 measured levels of s and p elements on a site (13 in Si or Ge), this method was 0.10 eV off on average, or 10% of the gap (42% at worst), and mostly too high, where guessing mid-gap is 31% off. That passed our mark. It gave no value for 2 more. The tests of the method as it's run here weren't blind: the calculation, and our rules for which values count, were refined after results on those cases had been seen, though nothing was fitted to them. Any level at which the 4f shell of Er gains or loses an electron is missing, and so is any charge that needs one."}, "values": {"host_band_gap_eV": 8.52, "stable_charges": [0, -1, -2], "further_charges_may_be_stable": true, "transition_levels": [{"charges": "0/-1", "above_valence_band_eV": 7.6, "below_conduction_band_eV": 0.92}, {"charges": "-1/-2", "above_valence_band_eV": 7.66, "below_conduction_band_eV": 0.86}]}}}, "agreement": "The functionals r²SCAN, HSE06 and DD-RSH-CAM agree that this defect can turn negative (an acceptor level), and that it is stable at a charge of 0, −1 and −2. A level counts here however deep it is, and needn't dope the crystal. Further charges may be stable in each. Of the levels that can be compared, (0/−1) differs most: r²SCAN, HSE06 and DD-RSH-CAM put it 94%, 95% and 89% of the way up their gaps, and differ by 6% of the gap. These results aren't independent: the hybrids start from r²SCAN's structures and spins, or from each other's, and try no other charge, and r²SCAN takes HSE06's band edges.", "formation_energy_from_the_elements_in_mid_gap": {"about": "The guest comes from its element at 0 K, and any atom that it replaces returns to its own, so no compound limits their chemical potentials. The Fermi level is in the middle of HSE06's gap, and each method has its own lowest charge there. The elements have r²SCAN's structures and magnetic orders in each method, but for weak moments and moves worth under 0.05 eV, and any change that r²SCAN found in a larger supercell is added in each. Unless it's noted otherwise, the r²SCAN and rev-vdW-DF2 values are VASP's, shifted by our DFT code's difference from it on single points in r²SCAN. The HSE06 value comes from the same code and supercells as its levels, with no dispersion forces. The rev-vdW-DF2 value comes from single points in VASP on r²SCAN's structures and spins, at each charge within 0.5 eV of the lowest in r²SCAN. HSE06's and rev-vdW-DF2's formation energies haven't been checked against measurements. HSE06's value rests on elemental Y, and a hybrid is poorly suited to a metal with partly filled d bands. The shift of VASP's values is 0.28 eV upwards. The 4f electrons of Er are held in the core, in the metal too, which may move all these values alike by some tenths of an eV.", "r²SCAN": {"program": "VASP, shifted towards our DFT code", "charge": 0, "energy_eV": 0.15}, "HSE06": {"program": "our DFT code", "charge": 0, "energy_eV": 0.22, "by_charge_with_fermi_level_at_valence_band_top_eV": {"0": 0.22, "−1": 6.54, "−2": 12.88}}, "rev-vdW-DF2": {"program": "VASP, shifted towards our DFT code", "charge": 0, "energy_eV": 0.22}, "agreement": {"on_the_sign": "they agree", "spread_eV": 0.07, "spread_as_percent_of_the_mean_size": 36}}, "explaining_quantities": {"about": "These are for the first supercell, and the charges that came out stable, except those whose energy is only an estimate. Each functional relaxes from the last one's structure, and stops once it's predicted to gain under 8 meV more (16 in r²SCAN, after its first step), so distances may be a few hundredths of an Å off its own minimum, or still the last one's. One k-point can split bonds that should be equal, by as much as 6% for a soft centre in a narrow gap, and so a splitting of that size doesn't show a real distortion. A guest's move off its site may be false too. Orbitals are Kohn–Sham ones at the supercell's one k-point, which misses the band edges, and count from that functional's own valence-band top with no correction for the cell's charge, so they aren't transition levels. The nearest atoms needn't all be bonded.", "host_band_edges_on_r²SCAN's_structure_with_the_mean_potentials_aligned": {"r²SCAN": {"valence_band_top_eV": 0.0, "conduction_band_bottom_eV": 5.5}, "HSE06": {"valence_band_top_eV": -0.74, "conduction_band_bottom_eV": 5.89}}, "host_static_permittivity_in_r²SCAN_principal_values": [11.8, 12.6, 12.6], "r²SCAN": {"moments_and_shares": "within VASP's atomic spheres", "nearest_atoms_of_the_replaced_atom_Å": {"O": [2.26, 2.26, 2.26, 2.27], "F": [2.42, 2.43, 2.43, 2.43]}, "by_charge": {"+2": {"is_settled": false, "nearest_atoms_Å": {"F": [2.13, 2.27, 2.32, 2.37], "O": [2.16, 2.21, 2.26, 3.35]}, "guest_off_its_site_Å": 0.24, "largest_move_of_a_host_atom_Å": 1.28, "the_cell's_moment_μB": 0, "highest_filled_orbital": {"eV": 0.05, "percent_on_the_guest": 0}, "lowest_empty_orbital": {"eV": 4.71, "percent_on_the_guest": 1}}, "+1": {"is_settled": false, "nearest_atoms_Å": {"O": [2.22, 2.22, 2.24, 2.29], "F": [2.29, 2.32, 2.42, 2.42]}, "guest_off_its_site_Å": 0.15, "largest_move_of_a_host_atom_Å": 0.21, "percent_of_the_trapped_carrier_on_the_guest": 2}, "0": {"no_atom_moved_in_this_functional": true, "nearest_atoms_Å": {"O": [2.24, 2.24, 2.24, 2.25], "F": [2.4, 2.42, 2.42, 2.43]}, "guest_off_its_site_Å": 0.01, "largest_move_of_a_host_atom_Å": 0.02, "the_cell's_moment_μB": 0, "highest_filled_orbital": {"eV": -0.02, "percent_on_the_guest": 1}, "lowest_empty_orbital": {"eV": 5.57, "percent_on_the_guest": 3}}, "-1": {"nearest_atoms_Å": {"O": [2.23, 2.23, 2.24, 2.28], "F": [2.41, 2.45, 2.47, 2.47]}, "guest_off_its_site_Å": 0.07, "largest_move_of_a_host_atom_Å": 0.09, "the_cell's_moment_μB": 1, "moment_on_the_guest_μB": 0.05, "highest_filled_orbital": {"eV": 4.59, "percent_on_the_guest": 8}, "lowest_empty_orbital": {"eV": 5.41, "percent_on_the_guest": 7}}, "-2": {"nearest_atoms_Å": {"O": [2.22, 2.22, 2.24, 2.33], "F": [2.39, 2.48, 2.51, 2.52]}, "guest_off_its_site_Å": 0.13, "largest_move_of_a_host_atom_Å": 0.15, "the_cell's_moment_μB": 0, "highest_filled_orbital": {"eV": 4.64, "percent_on_the_guest": 10}, "lowest_empty_orbital": {"eV": 5.68, "percent_on_the_guest": 2}}}}, "HSE06": {"moments_and_shares": "Hirshfeld's and Voronoi's, in our DFT code", "nearest_atoms_of_the_replaced_atom_Å": {"O": [2.26, 2.26, 2.26, 2.26], "F": [2.43, 2.43, 2.43, 2.43]}, "by_charge": {"+3": {"is_settled": false, "nearest_atoms_Å": {"O": [2.18, 2.21, 2.29, 3.05], "F": [2.24, 2.32, 2.33, 2.4]}, "guest_off_its_site_Å": 0.25, "largest_move_of_a_host_atom_Å": 0.82, "the_cell's_moment_μB": 1, "moment_on_the_guest_μB": 0.0, "highest_filled_orbital": {"eV": -0.01, "percent_on_the_guest": 0}, "lowest_empty_orbital": {"eV": 2.08, "percent_on_the_guest": 0}}, "+2": {"is_settled": false, "nearest_atoms_Å": {"F": [2.15, 2.29, 2.36, 2.39], "O": [2.19, 2.24, 2.27, 3.36]}, "guest_off_its_site_Å": 0.23, "largest_move_of_a_host_atom_Å": 1.28, "the_cell's_moment_μB": 0, "highest_filled_orbital": {"eV": 0.04, "percent_on_the_guest": 0}, "lowest_empty_orbital": {"eV": 6.47, "percent_on_the_guest": 1}}, "0": {"nearest_atoms_Å": {"O": [2.26, 2.26, 2.26, 2.26], "F": [2.43, 2.43, 2.43, 2.44]}, "guest_off_its_site_Å": 0.01, "largest_move_of_a_host_atom_Å": 0.01, "the_cell's_moment_μB": 0, "highest_filled_orbital": {"eV": -0.03, "percent_on_the_guest": 0}, "lowest_empty_orbital": {"eV": 6.7, "percent_on_the_guest": 2}}, "-1": {"nearest_atoms_Å": {"O": [2.26, 2.26, 2.26, 2.3], "F": [2.42, 2.47, 2.47, 2.48]}, "guest_off_its_site_Å": 0.06, "largest_move_of_a_host_atom_Å": 0.08, "the_cell's_moment_μB": 1, "moment_on_the_guest_μB": 0.1, "highest_filled_orbital": {"eV": 5.3, "percent_on_the_guest": 5}, "lowest_empty_orbital": {"eV": 6.6, "percent_on_the_guest": 4}}, "-2": {"nearest_atoms_Å": {"O": [2.25, 2.25, 2.25, 2.36], "F": [2.4, 2.51, 2.53, 2.53]}, "guest_off_its_site_Å": 0.13, "largest_move_of_a_host_atom_Å": 0.15, "the_cell's_moment_μB": 0, "highest_filled_orbital": {"eV": 5.12, "percent_on_the_guest": 7}, "lowest_empty_orbital": {"eV": 6.8, "percent_on_the_guest": 1}}}}, "DD-RSH-CAM": {"moments_and_shares": "Hirshfeld's and Voronoi's, in our DFT code", "nearest_atoms_of_the_replaced_atom_Å": {"O": [2.26, 2.26, 2.26, 2.26], "F": [2.43, 2.43, 2.43, 2.43]}, "by_charge": {"+3": {"is_settled": false, "nearest_atoms_Å": {"O": [2.18, 2.21, 2.3, 3.06], "F": [2.23, 2.31, 2.33, 2.41]}, "guest_off_its_site_Å": 0.25, "largest_move_of_a_host_atom_Å": 0.82, "the_cell's_moment_μB": 1, "moment_on_the_guest_μB": 0.0, "highest_filled_orbital": {"eV": -0.02, "percent_on_the_guest": 0}, "lowest_empty_orbital": {"eV": 4.88, "percent_on_the_guest": 1}}, "+2": {"is_settled": false, "nearest_atoms_Å": {"F": [2.15, 2.28, 2.36, 2.39], "O": [2.18, 2.23, 2.27, 3.37]}, "guest_off_its_site_Å": 0.23, "largest_move_of_a_host_atom_Å": 1.3, "the_cell's_moment_μB": 0, "highest_filled_orbital": {"eV": 0.01, "percent_on_the_guest": 0}, "lowest_empty_orbital": {"eV": 8.65, "percent_on_the_guest": 1}}, "0": {"nearest_atoms_Å": {"O": [2.27, 2.27, 2.27, 2.27], "F": [2.43, 2.44, 2.44, 2.44]}, "guest_off_its_site_Å": 0.0, "largest_move_of_a_host_atom_Å": 0.02, "the_cell's_moment_μB": 0, "highest_filled_orbital": {"eV": -0.03, "percent_on_the_guest": 0}, "lowest_empty_orbital": {"eV": 8.59, "percent_on_the_guest": 2}}, "-1": {"nearest_atoms_Å": {"O": [2.27, 2.27, 2.27, 2.31], "F": [2.43, 2.47, 2.48, 2.48]}, "guest_off_its_site_Å": 0.06, "largest_move_of_a_host_atom_Å": 0.09, "the_cell's_moment_μB": 1, "moment_on_the_guest_μB": 0.1, "highest_filled_orbital": {"eV": 5.88, "percent_on_the_guest": 6}, "lowest_empty_orbital": {"eV": 8.45, "percent_on_the_guest": 4}}, "-2": {"nearest_atoms_Å": {"O": [2.26, 2.26, 2.27, 2.37], "F": [2.41, 2.51, 2.53, 2.54]}, "guest_off_its_site_Å": 0.13, "largest_move_of_a_host_atom_Å": 0.14, "the_cell's_moment_μB": 0, "highest_filled_orbital": {"eV": 5.92, "percent_on_the_guest": 8}, "lowest_empty_orbital": {"eV": 8.7, "percent_on_the_guest": 1}}}}}, "structure": {"host": {"relaxed_in": "r²SCAN", "relaxed_by": "our DFT code", "cell": {"a": 3.796, "c": 18.899}, "sites": [["Y", "6c", 0, 0, 0.2415], ["O", "6c", 0, 0, 0.1213], ["F", "6c", 0, 0, 0.3695]], "starting_structure": "a measured one from the Crystallography Open Database"}, "defect_in_r²SCAN": {"supercell_vectors_Å": [[7.592, -6.575, 0.0], [-7.592, -2.192, 6.3], [-1.898, -7.671, -6.3]], "the_16_nearest_atoms_from_the_guest_by_charge_Å": {"+2, not settled": [["F", -1.01, 1.85, 0.29], ["O", -0.12, -2.07, -0.59], ["O", 1.73, 1.27, -0.52], ["O", -0.2, 0.21, -2.24], ["F", 1.79, -0.93, 1.03], ["F", -0.09, 0.27, 2.31], ["F", -2.03, -0.79, 0.94], ["O", -2.95, 0.79, -1.38], ["Y", -0.19, -1.98, -2.88], ["Y", 1.72, 1.25, -2.79], ["Y", 1.75, -3.18, -0.07], ["Y", 3.65, 0.21, -0.04], ["Y", -2.05, -3.11, -0.03], ["Y", 1.77, 3.5, -0.09], ["Y", -1.92, 1.37, -3.15], ["Y", 1.78, -0.92, 3.41]], "+1, not settled": [["O", 1.8, 1.12, -0.66], ["O", -0.06, -2.12, -0.65], ["O", -1.82, 1.06, -0.76], ["O", -0.22, 0.14, -2.28], ["F", -0.07, 0.04, 2.29], ["F", 1.83, -1.06, 0.96], ["F", -1.98, -1.01, 0.94], ["F", -0.1, 2.23, 0.94], ["Y", -0.12, -2.17, -2.91], ["Y", 1.83, 1.19, -2.92], ["Y", 3.73, 0.05, -0.11], ["Y", 1.83, -3.25, -0.12], ["Y", -1.98, -3.23, -0.1], ["Y", 1.81, 3.34, -0.11], ["Y", -2.06, 1.19, -3.06], ["Y", -1.95, 3.38, -0.13]], "0": [["O", 0.0, -2.17, -0.54], ["O", 1.88, 1.09, -0.55], ["O", -1.88, 1.09, -0.54], ["O", 0.0, 0.0, -2.25], ["F", 0.0, 0.0, 2.4], ["F", 1.89, -1.09, 1.05], ["F", -1.89, -1.09, 1.05], ["F", 0.0, 2.19, 1.05], ["Y", -1.89, 1.1, -2.82], ["Y", 0.0, -2.19, -2.82], ["Y", 1.9, 1.1, -2.82], ["Y", 1.9, -3.28, 0.01], ["Y", 1.89, 3.28, 0.01], ["Y", -1.9, -3.28, 0.01], ["Y", 3.79, 0.0, 0.01], ["Y", -1.89, 3.29, 0.01]], "-1": [["O", -1.94, 0.99, -0.47], ["O", 1.94, 0.99, -0.47], ["O", 0.0, -0.13, -2.23], ["O", 0.0, -2.22, -0.5], ["F", 0.0, 2.12, 1.14], ["F", 0.0, -0.05, 2.45], ["F", -1.88, -1.15, 1.1], ["F", 1.89, -1.15, 1.11], ["Y", -1.84, 1.08, -2.73], ["Y", 1.84, 1.08, -2.73], ["Y", 0.0, -2.26, -2.78], ["Y", -1.84, 3.2, 0.01], ["Y", 1.84, 3.2, 0.01], ["Y", 3.81, -0.07, 0.05], ["Y", -3.81, -0.06, 0.06], ["Y", -1.89, -3.32, 0.06]], "-2": [["O", -1.98, 0.91, -0.41], ["O", 1.98, 0.92, -0.41], ["O", 0.0, -0.23, -2.22], ["O", 0.0, -2.28, -0.47], ["F", -0.01, 2.07, 1.2], ["F", 0.0, -0.1, 2.48], ["F", -1.89, -1.21, 1.14], ["F", 1.89, -1.2, 1.14], ["Y", -1.8, 1.05, -2.67], ["Y", 1.8, 1.06, -2.67], ["Y", -1.8, 3.12, 0.01], ["Y", 1.79, 3.12, 0.01], ["Y", 0.0, -2.33, -2.76], ["Y", 3.83, -0.13, 0.08], ["Y", -3.83, -0.12, 0.1], ["Y", -1.88, -3.37, 0.1]]}}}, "notes": {"on all the methods": ["Charges from +4 to −2 were calculated, in a supercell of 66 atoms whose images lie 10.0 Å apart. There, at one mean-value k-point, away from Γ, VASP relaxed 87 defect structures with PBEsol, and then, with r²SCAN, the best at each charge that the defect held. A relaxation stops, often at its first step in the second functional, once it is predicted to gain under 4 meV more in the first or 8 meV in the second (16 after its first step), and that gain is counted. One that runs out of steps may have up to 50 meV left. The size correction (after Kumagai and Oba) uses a static permittivity of 11.8 to 12.6 by axis. Of the structures in PBEsol, 52 began from random distortions, at charges of +3, +2, 0, −1 and −2, and 24 of these came to no usable end. Where PBEsol left other forms near the best there, the lowest few were relaxed in r²SCAN too. Last, one in PBEsol began from the best structure of a nearby charge. That stage found no clearly lower state that is counted. Since the first supercell's size can decide between close structures, two more of them, at charges of +2 and −2, were relaxed in r²SCAN in a larger one too. For the charge −2 such a structure lies 0.17 eV (3% of HSE06's gap) below the earlier choice there, and 0.15 eV above it in the first supercell. It takes that one's place in both cells. A structure that was replaced didn't go on to the hybrids, in which it could be the lower.", "An electron that might trap itself beside it wasn't sought.", "This Er has its usual valence at a charge of 0, so at −2 the last electrons may be trapped on the host's atoms beside it.", "This Er has no valence electron left to give once the defect's charge is 0, so at +2 the further holes are on the host's atoms.", "Only the nearest neighbours are listed, so longer bonds may be left out.", "Every value leaves out spin–orbit coupling, which in r²SCAN hardly changes the host's gap.", "The host was relaxed with its symmetry kept. On a coarser k-mesh that both codes took, VASP's gap with the supercell's PAW files differs from our DFT code's in HSE06 by −0.002 eV (+0.0%), and in DD-RSH-CAM by +0.013 eV (+0.2%).", "DD-RSH-CAM's share of exact exchange comes from the electronic permittivity in r²SCAN, and wasn't made self-consistent. Fitted to the screening in the random-phase approximation on r²SCAN's bands, its inverse range is 1.47 Å⁻¹.", "The search can still miss a lower structure. In 91 settled defects of a random sample, twelve further random starting structures at each charge that they held lowered the least energy at some Fermi level by over 0.1 eV in 11, in r²SCAN's first supercell. The median of those falls was 0.4 eV (17% of the gap), and the largest 1.9 eV. Counting unstable charges too, 27 of 424 states fell by over 0.1 eV. This record's values include no such further random structures.", "To scale any error here, 0.1 eV is 1.5% of this crystal's gap in HSE06. The tests and other runs of ours that the methods' notes cite mostly used earlier builds of the programs."], "on r²SCAN": ["Aligned by the mean electrostatic potential, HSE06's valence-band top lies 0.74 eV below r²SCAN's, and its conduction-band bottom 0.39 eV above r²SCAN's, whose gap is 5.50 eV with the supercell's settings. Unless it is said below, a deep level stays put while those edges move, so its depth changes by that edge's shift.", "With r²SCAN, VASP also relaxed the states that are stable or nearly so in a larger supercell, of 132 atoms whose images lie 12.8 Å apart, and corrected them likewise. That changed their energies by +0.08 eV at +2, +0.02 eV at +1 with the hole trapped, 0.00 eV at 0, +0.05 eV at −1 and +0.10 eV at −2. The results include those changes, while the structures and the relaxation that follows a capture are the first cell's. Any other charge takes the change of the nearest one that was repeated without a trapped carrier, or of that one's earlier structure where the larger cell chose another. Counting from the valence-band top, and with the structures that the larger cell chose, the first cell alone gave (+2/+1) unsettled at 0.51 eV; (+1/0) at 1.02 eV; (0/−1) at 6.21 eV; (−1/−2) at 6.29 eV. Not all of that is settled.", "At a charge of 0, it has 4 O at 2.25 Å and 4 F at 2.40 to 2.43 Å, where Y had 4 O at 2.26 Å and 4 F at 2.43 Å. At a charge of −1, with one unpaired electron and 63% of the atoms' spin on five Y and one Er, it has 4 O at 2.23 to 2.28 Å and 4 F at 2.41 to 2.47 Å, where Y had 4 O at 2.26 Å and 4 F at 2.43 Å. At a charge of +2, it has 4 F at 2.13 to 2.37 Å and 3 O at 2.16 to 2.26 Å, where Y had 4 O at 2.26 Å and 4 F at 2.43 Å (of which 1 O is now 3.35 Å away), and one O atom has moved 1.3 Å away from the defect's site, and two O have formed a bond of 1.49 Å. At a charge of −2, it has 4 O at 2.22 to 2.33 Å and 4 F at 2.39 to 2.52 Å, where Y had 4 O at 2.26 Å and 4 F at 2.43 Å. At a charge of +1 the defect has the localised hole. It is shared by two O, which close from 2.77 to 2.38 Å and hold 41% and 38% of its orbital.", "The following capture's numbers are only for information, and aren't settled, since the energy of one of its two charges isn't. At a charge of +1 the defect can capture an electron from the conduction-band bottom, which frees 5.64 eV. The atoms then move, by 3.4 amu^½ Å in mass-weighted distance, and give 1.65 eV to phonons, so the emission peaks at 3.99 eV. Of that relaxation, 0.44 eV is the correction for the cell's size, mostly for the ions' polarisation beyond it. The motion and its forces are only those within the cell. By the forces that set off that motion, the phonons' mean energy is 48 meV, and so the Huang–Rhys factor is 35. That makes the band 0.66 eV wide at half its height in the cold, and 0.78 eV at 300 K. The two states' parabolas cross 2.4 eV up, which is the classical barrier to capture without light. Any error in HSE06's gap passes into these energies.", "The 4f electrons of Er are held in the core, so any band edge, level or trapping that they would bring is left out. That near the conduction-band bottom, and at so high a charge, (−1/−2) may not lie in the gap at all, given the error of the correction for the cell's size.", "These further numbers aren't settled. A state at a charge of +3 isn't counted, since this method can't put a further, loosely held hole on the same footing as the trapped first one. If it is counted, then by r²SCAN's own states, at +4, +3, +2, 0, −1 and −2, without the trapped one, (+3/+2) lies 0.39 eV above the valence-band top.", "At a charge of +2, some of the holes are in a bond between the host's own O atoms. In r²SCAN the lowest such bond that we found in the perfect crystal, calculated likewise, has its own level (+2/0) 0.69 eV above the valence-band top. The defect's state in r²SCAN lies only 0.06 eV lower than it would with such holes in such bonds far away, so they are taken as the host's, and that method counts no charge from +2 up. A hole traps itself beside it by 1.00 eV, and in the perfect crystal by 0.97 eV, so the defect hardly binds it, and the energy and levels at a charge of +1 aren't counted. Whether a charge more positive than 0 is stable isn't known, since that turns on an energy that this method can't give.", "These numbers aren't settled, and are only for information. With the Fermi level at the valence-band top, the formation energy came out at −1.44 eV at a charge of +2 and −0.99 eV at +1. A localised carrier's energy is from an orbital of the distorted cell without it, and moves with its band edge from r²SCAN to HSE06. Counted from the valence-band top, the runs put the level (+2/+1) at 0.45 eV and the level (+1/0) at 1.00 eV.", "F₂ and O₂ are taken as no richer than at 1000 K and 1 bar, and all else is at 0 K. With the Fermi level less than 0.38 eV below the conduction-band bottom its energy is below zero, so it would form until it had pushed the Fermi level back.", "The level (0/−1) lies inside r²SCAN's own conduction band, and would leave the gap if it moved with that edge to HSE06's. The level (−1/−2) lies inside r²SCAN's own conduction band, and would leave the gap if it moved with that edge to HSE06's. By this method, the last electron at a charge of −1 and −2 is bound hardly more deeply, if at all, than one that traps itself in the perfect crystal, which gains perhaps 0.66 eV with its self-interaction avoided. So it may belong or pass to the host, and those charges may not be stable. The charge −1 is stable by only 0.04 eV, which is within this method's error, so it may not be stable at all. HSE06 often makes so wide a gap too narrow, by a few tenths of an eV or, in the widest, by over 2 eV, so levels may lie further from one edge or both than is given, and one just inside the true gap may be missed. The edges' error also passes into the formation energies of charged states, and of those with a shallow or localised carrier.", "The chemical potentials rest on energies at 0 K in r²SCAN, by our DFT code, of the elements, the host and any competing phases, each relaxed within its symmetry and searched for lower magnetic states in small cells. Those phases were picked from lists of known and predicted crystals by earlier calculations and learned potentials' estimates, so one may have been missed. Unmeasured cells that seem to be only the host with a little of the guest weren't counted.", "The formation energy depends only on the difference between the two chemical potentials, and other pairs may give the same.", "In our DFT code's runs too the 4f electrons of Er were held in the core, which can put a potential that is counted from the metal some tenths of an eV off.", "Between the charges +2 and 0 this Er's Bader charge changes by only 0.02 e, so the carriers that make that difference probably lie mostly on the host's atoms.", "Between the charges 0 and −2 this Er's Bader charge changes by only 0.13 e, so the carriers that make that difference probably lie mostly on the host's atoms."], "on HSE06": ["Our DFT code then relaxed the perfect cell and six of the defect's structures in HSE06, on the same lattice. The perfect cell's atoms moved by up to 0.01 Å, which gained 0.02 eV, and the defect's structures were given the same moves beforehand. The valence-band top and the gap of 6.64 eV are HSE06's by our DFT code for the crystal's own cell, whose atoms were relaxed likewise, but on a k-mesh and with its symmetry kept. That hardly changed the gap.", "The study in r²SCAN has these doubts. At a charge of +2, some of the holes are in a bond between the host's own O atoms. In r²SCAN the lowest such bond that we found in the perfect crystal, calculated likewise, has its own level (+2/0) 0.69 eV above the valence-band top. The defect's state in r²SCAN lies only 0.06 eV lower than it would with such holes in such bonds far away, so they are taken as the host's, and that method counts no charge from +2 up. A hole traps itself beside it by 1.00 eV, and in the perfect crystal by 0.97 eV, so the defect hardly binds it, and the energy and levels at a charge of +1 aren't counted. Whether a charge more positive than 0 is stable isn't known, since that turns on an energy that this method can't give. The hybrid started only from its structures, so a level beside a charge of +1 isn't settled here either.", "At a charge of +2, some of the holes are in a bond between the host's own O atoms. In HSE06 the lowest such bond that we found in the perfect crystal, calculated likewise, has its own level (+2/0) 0.91 eV above the valence-band top. The defect's state in HSE06 lies about as low as it would with such holes in such bonds far away, so they are taken as the host's, and that method counts no charge from +2 up. Whether a charge more positive than 0 is stable isn't known.", "At each structure's end our DFT code searched for a lower electronic state, with the net spin free. The atoms were held in that search, so it can miss a state that is lower only once they have moved. For the states that count it found none more than 0.03 eV lower.", "With r²SCAN, VASP also relaxed the states that are stable or nearly so in a larger supercell, of 132 atoms whose images lie 12.8 Å apart, and corrected them likewise. That changed their energies by +0.08 eV at +2, +0.02 eV at +1, 0.00 eV at 0, +0.05 eV at −1 and +0.10 eV at −2. HSE06 wasn't run in that cell, and its energies at those charges are given the same changes. Any other charge takes the change of the nearest one that was repeated without a trapped carrier, or of that one's earlier structure where the larger cell chose another. Where its own hole is spread and not trapped, that state takes the change of the one without it.", "As the Fermi level rises through the gap, the defect's charge seems to go from +3 to +2, then 0, then −1, then −2. (+3/+2) isn't settled, and came out 0.44 eV above the valence-band top and 6.20 eV below the conduction-band bottom. (+2/0) isn't settled, and came out 0.91 eV above the valence-band top and 5.73 eV below the conduction-band bottom. It takes more than one electron at once (negative U), and there the charge +1 lies 0.43 eV higher. (0/−1) lies 6.32 eV above the valence-band top and 0.32 eV below the conduction-band bottom. (−1/−2) lies 6.34 eV above the valence-band top and 0.30 eV below the conduction-band bottom.", "Counting from the valence-band top, the study from r²SCAN's energies, in the same gap, has (+2/+1) unsettled at 0.45 eV; (+1/0) at 1.00 eV; (0/−1) at 6.26 eV; (−1/−2) at 6.35 eV. That study's energy at a charge of +1 isn't plain r²SCAN's, whose self-interaction tends to spread a carrier. The trapped hole's energy is taken from its orbital, as calculated in the same structure without that carrier. Not all of that study's levels are settled.", "At a charge of 0, it has 4 O at 2.26 Å and 4 F at 2.43 Å, where Y had 4 O at 2.26 Å and 4 F at 2.43 Å. At a charge of −1, with one unpaired electron and 65% of the atoms' spin on five Y and one Er, it has 4 O at 2.26 to 2.30 Å and 4 F at 2.42 to 2.48 Å, where Y had 4 O at 2.26 Å and 4 F at 2.43 Å. At a charge of +2, it has 4 F at 2.15 to 2.39 Å and 3 O at 2.19 to 2.27 Å, where Y had 4 O at 2.26 Å and 4 F at 2.43 Å (of which 1 O is now 3.36 Å away), and one O atom has moved 1.3 Å away from the defect's site, and two O have formed a bond of 1.47 Å. At a charge of −2, it has 4 O at 2.25 to 2.36 Å and 4 F at 2.40 to 2.53 Å, where Y had 4 O at 2.26 Å and 4 F at 2.43 Å. At a charge of +3, with one unpaired electron and 89% of the atoms' spin on two O, it has 3 O at 2.18 to 2.29 Å and 4 F at 2.24 to 2.40 Å, where Y had 4 O at 2.26 Å and 4 F at 2.43 Å (of which 1 O is now 3.05 Å away), and 2 O atoms have moved 0.6 to 0.8 Å off their sites, and two O have formed a bond of 1.33 Å.", "The defect's own relaxation in HSE06 gained 0.13 eV at +3, 0.05 eV at +2, 0.03 eV at +1, 0.01 eV at 0, 0.02 eV at −1 and 0.03 eV at −2. With self-interaction taken out, the study in r²SCAN traps a hole 1.00 eV from the valence-band top, at a charge of +1. Methods can differ by half an eV or more on such a carrier, even on one structure.", "The following capture's numbers are only for information, and aren't settled, since one of its two states isn't counted as stable. At a charge of +2 the defect can capture an electron from the conduction-band bottom, which frees 5.29 eV. The atoms then move, by 9.4 amu^½ Å in mass-weighted distance, and give 4.99 eV to phonons, so the emission peaks at 0.30 eV. Of that relaxation, 0.29 eV is the correction for the cell's size, mostly for the ions' polarisation beyond it. The motion and its forces are only those within the cell. Any error in HSE06's gap passes into these energies. So this capture's relaxation may include a step from one well to another, which one pair of parabolas doesn't describe, and no phonon energy, Huang–Rhys factor, barrier or width is given. This capture is at the level (+2/+1), 1.35 eV above the valence-band top and 5.29 eV below the conduction-band bottom. That isn't among the levels above, since the state at a charge of +1 misses being stable by 0.43 eV where it comes nearest. In that state, with one unpaired electron and 93% of the atoms' spin on two O, it has 4 O at 2.24 to 2.30 Å and 4 F at 2.32 to 2.43 Å, where Y had 4 O at 2.26 Å and 4 F at 2.43 Å.", "The 4f electrons of Er are held in the core, so any band edge, level or trapping that they would bring is left out. That near the conduction-band bottom, and at so high a charge, (−1/−2) may not lie in the gap at all, given the error of the correction for the cell's size.", "The charge −1 is stable by only 0.01 eV, which is within this method's error, so it may not be stable at all. In the study in r²SCAN, the last electron at a charge of −1 and −2 is bound hardly more deeply, if at all, than one that traps itself in the perfect crystal, which gains perhaps 0.66 eV with its self-interaction avoided. So it may belong or pass to the host, and those charges may not be stable. HSE06 often makes so wide a gap too narrow, by a few tenths of an eV or, in the widest, by over 2 eV, so levels may lie further from one edge or both than is given, and one just inside the true gap may be missed.", "The search can miss holes that are trapped on separate anions, and the hybrid was given a further start for them only where its notes say so, on one choice of atoms. So a state with several holes may lie lower than any here, by some tenths of an eV or more, which would move or add levels on the valence band's side."], "on DD-RSH-CAM": ["Our DFT code then relaxed the perfect cell and six of the defect's structures in DD-RSH-CAM, on the same lattice. The perfect cell's atoms moved by up to 0.01 Å, which gained 0.02 eV, and the defect's structures were given the same moves beforehand. The valence-band top and the gap of 8.52 eV are DD-RSH-CAM's by our DFT code for the crystal's own cell, whose atoms were relaxed likewise, but on a k-mesh and with its symmetry kept. That hardly changed the gap. DD-RSH-CAM's share of exact exchange falls from 100% at short range to 31% at long range, which is the inverse of the crystal's electronic permittivity, and is half way between at 0.3 Å.", "The study in r²SCAN has these doubts. At a charge of +2, some of the holes are in a bond between the host's own O atoms. In r²SCAN the lowest such bond that we found in the perfect crystal, calculated likewise, has its own level (+2/0) 0.69 eV above the valence-band top. The defect's state in r²SCAN lies only 0.06 eV lower than it would with such holes in such bonds far away, so they are taken as the host's, and that method counts no charge from +2 up. A hole traps itself beside it by 1.00 eV, and in the perfect crystal by 0.97 eV, so the defect hardly binds it, and the energy and levels at a charge of +1 aren't counted. Whether a charge more positive than 0 is stable isn't known, since that turns on an energy that this method can't give. The hybrid started only from its structures, so a level beside a charge of +1 isn't settled here either.", "At a charge of +2, some of the holes are in a bond between the host's own O atoms. In DD-RSH-CAM the lowest such bond that we found in the perfect crystal, calculated likewise, has its own level (+2/0) 2.20 eV above the valence-band top. The defect's state in DD-RSH-CAM lies about as low as it would with such holes in such bonds far away, so they are taken as the host's, and that method counts no charge from +2 up. Whether a charge more positive than 0 is stable isn't known.", "At each structure's end our DFT code searched for a lower electronic state, with the net spin free. The atoms were held in that search, so it can miss a state that is lower only once they have moved. For the states that count it found none more than 0.03 eV lower.", "With r²SCAN, VASP also relaxed the states that are stable or nearly so in a larger supercell, of 132 atoms whose images lie 12.8 Å apart, and corrected them likewise. That changed their energies by +0.08 eV at +2, +0.02 eV at +1, 0.00 eV at 0, +0.05 eV at −1 and +0.10 eV at −2. DD-RSH-CAM wasn't run in that cell, and its energies at those charges are given the same changes. Any other charge takes the change of the nearest one that was repeated without a trapped carrier, or of that one's earlier structure where the larger cell chose another. Where its own hole is spread and not trapped, that state takes the change of the one without it.", "As the Fermi level rises through the gap, the defect's charge seems to go from +3 to +2, then 0, then −1, then −2. (+3/+2) isn't settled, and came out 1.73 eV above the valence-band top and 6.80 eV below the conduction-band bottom. (+2/0) isn't settled, and came out 2.21 eV above the valence-band top and 6.32 eV below the conduction-band bottom. It takes more than one electron at once (negative U), and there the charge +1 lies 0.49 eV higher. (0/−1) lies 7.60 eV above the valence-band top and 0.92 eV below the conduction-band bottom. (−1/−2) lies 7.66 eV above the valence-band top and 0.86 eV below the conduction-band bottom.", "Counting from the valence-band top, the study from r²SCAN's energies, in HSE06's gap of 6.6 eV, has (+2/+1) unsettled at 0.45 eV; (+1/0) at 1.00 eV; (0/−1) at 6.26 eV; (−1/−2) at 6.35 eV. That puts (+1/0) 5.64 eV, (0/−1) 0.38 eV and (−1/−2) 0.29 eV below HSE06's conduction-band bottom. That study's energy at a charge of +1 isn't plain r²SCAN's, whose self-interaction tends to spread a carrier. The trapped hole's energy is taken from its orbital, as calculated in the same structure without that carrier. Not all of that study's levels are settled.", "At a charge of 0, it has 4 O at 2.27 Å and 4 F at 2.44 Å, where Y had 4 O at 2.26 Å and 4 F at 2.43 Å. At a charge of −1, with one unpaired electron and 66% of the atoms' spin on five Y and one Er, it has 4 O at 2.27 to 2.31 Å and 4 F at 2.43 to 2.48 Å, where Y had 4 O at 2.26 Å and 4 F at 2.43 Å. At a charge of +2, it has 4 F at 2.15 to 2.39 Å and 3 O at 2.18 to 2.27 Å, where Y had 4 O at 2.26 Å and 4 F at 2.43 Å (of which 1 O is now 3.37 Å away), and one O atom has moved 1.3 Å away from the defect's site, and two O have formed a bond of 1.45 Å. At a charge of −2, it has 4 O at 2.26 to 2.37 Å and 4 F at 2.41 to 2.54 Å, where Y had 4 O at 2.26 Å and 4 F at 2.43 Å. At a charge of +3, with one unpaired electron and 94% of the atoms' spin on two O, it has 3 O at 2.18 to 2.30 Å and 4 F at 2.23 to 2.41 Å, where Y had 4 O at 2.26 Å and 4 F at 2.43 Å (of which 1 O is now 3.06 Å away), and lies 0.3 Å off the site, and 2 O atoms have moved 0.7 to 0.8 Å off their sites, and two O have formed a bond of 1.29 Å.", "The defect's own relaxation in DD-RSH-CAM gained 0.27 eV at +3, 0.09 eV at +2, 0.05 eV at +1, 0.02 eV at 0, 0.04 eV at −1 and 0.06 eV at −2. With self-interaction taken out, the study in r²SCAN traps a hole 1.00 eV from the valence-band top, at a charge of +1. Methods can differ by half an eV or more on such a carrier, even on one structure.", "The following capture's numbers are only for information, and aren't settled, since one of its two states isn't counted as stable. At a charge of +2 the defect can capture an electron from the conduction-band bottom, which frees 5.83 eV. Its luminescence isn't settled, since with the atoms held the charge of +1 didn't stay on the defect, so these numbers are only for information. The atoms then move, by 9.3 amu^½ Å in mass-weighted distance, and give 5.25 eV to phonons, so the emission peaks at 0.58 eV. Of that relaxation, 0.26 eV is the correction for the cell's size, mostly for the ions' polarisation beyond it. The motion and its forces are only those within the cell. Any error in DD-RSH-CAM's gap passes into these energies. So this capture's relaxation may include a step from one well to another, which one pair of parabolas doesn't describe, and no phonon energy, Huang–Rhys factor, barrier or width is given. This capture is at the level (+2/+1), 2.69 eV above the valence-band top and 5.83 eV below the conduction-band bottom. That isn't among the levels above, since the state at a charge of +1 misses being stable by 0.49 eV where it comes nearest. In that state, with one unpaired electron and 92% of the atoms' spin on two O, it has 4 O at 2.25 to 2.30 Å and 4 F at 2.32 to 2.43 Å, where Y had 4 O at 2.26 Å and 4 F at 2.43 Å.", "The 4f electrons of Er are held in the core, so any band edge, level or trapping that they would bring is left out.", "The charge −1 is stable by only 0.03 eV, which is within this method's error, so it may not be stable at all. In the study in r²SCAN, the last electron at a charge of −1 and −2 is bound hardly more deeply, if at all, than one that traps itself in the perfect crystal, which gains perhaps 0.66 eV with its self-interaction avoided. So it may belong or pass to the host, and those charges may not be stable. In our tests on oxides of Zn, Cd or main-group metals, DD-RSH-CAM's gap was usually wider than the measured one, in nine of them by 0.7 eV on average. So this gap may be too wide, and levels may lie nearer one edge or both than is given.", "The search can miss holes that are trapped on separate anions, and the hybrid was given a further start for them only where its notes say so, on one choice of atoms. So a state with several holes may lie lower than any here, by some tenths of an eV or more, which would move or add levels on the valence band's side."]}, "run_times": ["HSE06 single point, with a search for lower states, in our DFT code, 2 runs (66 atoms): 251 to 422 s each on 8 vCPUs (AMD EPYC).", "HSE06 relaxation, with a search for lower states, in our DFT code, 7 runs (66 atoms): 174 to 1,021 s each on 8 vCPUs (AMD EPYC, Intel Xeon).", "HSE06 band edges of the host in our DFT code (6 atoms): 12 s on 16 vCPUs (AMD EPYC).", "HSE06 relaxation of the host's own cell in our DFT code (6 atoms): 43 s on 8 vCPUs (AMD EPYC).", "HSE06 band edges of the host in our DFT code (6 atoms): 22 s on 8 vCPUs (AMD EPYC).", "DD-RSH-CAM single point, with a search for lower states, in our DFT code, 2 runs (66 atoms): 415 to 2,463 s each on 8 vCPUs (AMD EPYC, Intel Xeon).", "DD-RSH-CAM relaxation, with a search for lower states, in our DFT code, 7 runs (66 atoms): 368 to 2,033 s each on 8 vCPUs (AMD EPYC, Intel Xeon).", "DD-RSH-CAM band edges of the host in our DFT code (6 atoms): 27 s on 16 vCPUs (AMD EPYC).", "DD-RSH-CAM relaxation of the host's own cell in our DFT code (6 atoms): 59 s on 8 vCPUs (AMD EPYC).", "DD-RSH-CAM band edges of the host in our DFT code (6 atoms): 104 s on 8 vCPUs (Intel Xeon).", "HSE06 single point of a reference in our DFT code, 2 runs (2 atoms): 30 to 32 s each on 8 vCPUs (AMD EPYC).", "r²SCAN single point, with a search for lower states, in our DFT code, 6 runs (66 atoms): 31 to 114 s each on 8 vCPUs (AMD EPYC, Intel Xeon).", "r²SCAN single point of a reference in our DFT code, 2 runs (2 atoms): 7 to 18 s each on 8 vCPUs (AMD EPYC, Intel Xeon).", "G₀W₀ of the host in our DFT code (6 atoms): 42 s on 16 vCPUs (AMD EPYC).", "G₀W₀ of a doped supercell in our DFT code (66 atoms): 70 s on 16 vCPUs (Intel Xeon)."]}